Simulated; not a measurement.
{"formula": "C22H30Cl4N8Pd", "space_group": "P-1", "property": "refractive index and optical absorption", "method": {"name": "r²SCAN+rVV10 by independent particles, moved to HSE06's gap, without excitons, local fields, phonons or spin–orbit coupling", "program": "dft", "known_error": "In our tests on three crystals of molecules or rare-gas atoms the refractive index was 6 to 9% too high, partly because their relaxed cells are denser than the measured ones."}, "notes": ["If this gap lies between the filled and the empty d levels of Pd, excitations within that shell can absorb light far below it.", "The onsets rest on HSE06's gap, which is too narrow in such crystals, and leave out excitons, which lower a real edge and so take back much of that error, or reverse it. In our two tests, that gap lay 0.3 and 0.4 eV above the measured edge of absorption.", "Coordinates of k are in the reciprocal axes of the conventional cell.", "The remaining notes are on the crystal's structure and ground state.", "In a crystal of molecules, the gap in r²SCAN+rVV10 was typically 35 to 45% narrower than by G₀W₀ in our tests."], "caution": "Some of these results are doubtful; see the notes after them.", "structure": {"cell": {"a": 8.153, "b": 8.837, "c": 10.496, "alpha": 90.49, "beta": 108.81, "gamma": 113.3}, "sites": [["Pd", "1a", 0, 0, 0], ["C", "2i", 0.151, 0.3403, 0.5694], ["C", "2i", 0.1825, 0.2409, 0.4669], ["C", "2i", 0.2155, 0.6798, 0.0595], ["C", "2i", 0.2212, 0.1018, 0.5171], ["C", "2i", 0.2487, 0.7574, 0.8357], ["C", "2i", 0.2829, 0.6904, 0.7353], ["C", "2i", 0.2834, 0.5292, 0.8949], ["C", "2i", 0.3121, 0.8747, 0.2729], ["C", "2i", 0.3229, 0.749, 0.359], ["C", "2i", 0.3338, 0.4368, 0.6901], ["C", "2i", 0.3564, 0.849, 0.1452], ["N", "2i", 0.2501, 0.6554, 0.9341], ["N", "2i", 0.2509, 0.9903, 0.5568], ["N", "2i", 0.3037, 0.5489, 0.7742], ["N", "2i", 0.3315, 0.6457, 0.424], ["H", "2i", 0.0396, 0.258, 0.6046], ["H", "2i", 0.0565, 0.1896, 0.3738], ["H", "2i", 0.0699, 0.6708, 0.0297], ["H", "2i", 0.103, 0.4286, 0.5154], ["H", "2i", 0.1692, 0.872, 0.2451], ["H", "2i", 0.2247, 0.5773, 0.1145], ["H", "2i", 0.2218, 0.8665, 0.8444], ["H", "2i", 0.2937, 0.7308, 0.6407], ["H", "2i", 0.286, 0.4263, 0.9494], ["H", "2i", 0.3013, 0.3217, 0.4373], ["H", "2i", 0.344, 0.9485, 0.0868], ["H", "2i", 0.378, 0.3536, 0.7546], ["H", "2i", 0.4136, 0.9967, 0.3332], ["H", "2i", 0.4497, 0.5135, 0.6566], ["H", "2i", 0.503, 0.8617, 0.1732], ["Cl", "2i", 0.1421, 0.0988, 0.8413], ["Cl", "2i", 0.2044, 0.2517, 0.1429]], "relaxed_in": "r²SCAN+rVV10", "starting_structure": "a measured one from the Crystallography Open Database"}, "values": {"refractive_index_at_long_wavelengths": 1.7, "electronic_permittivity": 2.88, "refractive_index_at_589_nm": 1.72, "refractive_index_at_589_nm_by_polarisation": {"nearly perpendicular to the bc plane": 1.61, "at 32° from c": 1.74, "at 31° from b": 1.81}, "birefringence_at_long_wavelengths": 0.181, "birefringence_at_589_nm": 0.191, "abbe_number": 37, "onset_of_direct_absorption_at_1_per_μm_eV": 4.68, "onset_above_band_gap_eV": 1.02, "onset_of_direct_absorption_at_10_per_μm_eV": 4.71, "direct_absorption_at_589_nm_per_μm": 0, "efficiency_of_an_ideal_solar_cell_0.5_μm_thick_by_direct_absorption_percent": 0.0}, "ground_state": {"method": "r²SCAN+rVV10", "program": "dft", "energy_above_hull_meV_per_atom": 232, "magnetic_order": "none"}, "notes_on_the_results": {"notes": ["Every transition is moved up by 1.37 eV, which makes the least direct gap 3.66 eV, as in HSE06. That is also its band gap.", "The transition across r²SCAN+rVV10's least direct gap, at the zone-boundary point k = (0, 0.5, 0), is forbidden or nearly so: its Kane energy 2|p|²/m is under 0.01 eV. The first transition at that point whose mean Kane energy is 1 eV or more lies 2.31 eV higher.", "Direct absorption that is under 1 per μm, but can still matter in a thick piece, begins at the least direct gap of 3.66 eV.", "Some polarisation reaches 1 per μm at 4.67 eV, but from 5.27 to 5.42 eV none does, and only at 5.79 eV do they all. The first polarisation lies at 57° from b and the last at 32° from a, 76° apart. In between, the strongest absorption falls back to 0.37 per μm, at 5.34 eV.", "Up to 11 eV, the mean ε₂, smoothed by 0.1 eV, has 5 peaks, of which the lowest in energy and the most prominent are 0.84 at 4.8 eV, 3.1 at 6.1 eV, 2.2 at 7.6 eV and 3.5 at 9.6 eV.", "Spin–orbit coupling, which is left out, narrows the band gap by 0.06 eV, and may move the onsets by as much.", "A weaker band lies below the main absorption, and the onset at 1 per μm may be either's.", "The remaining notes are on the crystal's structure and ground state.", "Its volume ends 5% smaller than in the measured structure from which it began. The calculation leaves out thermal and zero-point expansion."]}, "run_times": {"this_property": ["HSE06 single point with band energies (65 atoms, 18 k-points, bands at 6 k-points): 72 s on 32 vCPUs (Intel Xeon).", "r²SCAN+rVV10 single point with independent-particle optics (65 atoms, 36 k-points, 264 bands, k·p interpolation between the k-points): 77 s on 16 vCPUs (Intel Xeon).", "r²SCAN+rVV10 single point with independent-particle optics (65 atoms, 36 k-points, 1 k-point for the optics, 89 empty bands): 61 s on 16 vCPUs (Intel Xeon).", "Together these used 75 vCPU-minutes."]}}